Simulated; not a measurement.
{"material": "LaSc₀.₅In₀.₅O₃/LaInO₃ on LaSc₀.₅In₀.₅O₃(001)", "family": "junctions of perovskite oxides", "design": {"substrate": "LaSc0.5In0.5O3", "face": "001", "first": "LaSc0.5In0.5O3", "second": "LaInO3"}, "junction": "LaSc₀.₅In₀.₅O₃/LaInO₃ on LaSc₀.₅In₀.₅O₃(001)", "structure": "perovskite", "substrate": "LaSc₀.₅In₀.₅O₃", "face": "(001)", "method": {"program": "dft", "version": "0.2.0 for most permittivities and relaxations of superlattices", "settings": "PAW at 520 eV. Each layer is relaxed in r²SCAN as a strained bulk crystal. Its band edges are those of a dielectric-dependent hybrid, which is PBE0 with its share of exact exchange set once to the inverse of the layer's electronic permittivity in r²SCAN. r²SCAN adds the shifts from a finer k-mesh and from spin–orbit coupling. The potentials at the atoms of an r²SCAN superlattice line up the two layers, whose middles are held while the interfaces relax, and the barriers are the mean of its two interfaces'."}, "check_against_measurements": {"summary": "The barrier for holes was compared with five measured junctions (Schafranek et al., 2011; Treske et al., 2015; Baniecki et al., 2017; Kim et al., 2019; Hoffmann et al., 2026), which are too few for a verdict. Two of the five are photoemission values that their authors think 0.3 and 0.4 eV too small, and two more junctions were left out since laboratories disagree. Its mean error was 0.58 eV in a value, more than the measured values' mean size of 0.34 eV, and 0.43 eV in a change between two junctions, which beats predicting no change (0.73 eV) only through one of the five. Two barriers calculated as 1.1 eV were measured as 0.16 and 0.30 eV, and one calculated as −0.54 eV as 0.15 eV. HSE06, which hadn't been chosen beforehand, did better on the same five, with 0.37 eV in a value and 0.16 eV in a change. The barrier for electrons did worse than predicting no change, with a mean error of 1.2 eV on six junctions, whose values were derived from valence offsets and gaps, or from tunnelling fits that their authors call underestimates (Kim et al., 2017 and 2019; Cho et al., 2021). Alloys and the gaps are unchecked.", "properties": {"barrier for holes": {"bar": "missed, with too few cases, an error in a change of 0.43 eV, against a bar of 0.35 and 0.73 for predicting no change, and an error in a value of 0.58 eV, against a bar of 0.17", "least_change_taken_as_resolved": "0.75 eV"}}, "failed": {"barrier for electrons": "an error in a change of 0.83 eV, against a bar of 0.13 and 0.27 for predicting no change"}}, "warnings": "An alloy is one small ordered cell, the interfaces are undoped, and the atoms don't vibrate. Whether a layer could be grown, or would relax its strain, separate or take another structure, is untested. Each bulk layer keeps a centre of inversion, so a ferroelectric is calculated unpolarised. The superlattice's free planes can polarise. In five junctions with a titanate, barring their moves in the plane changed the r²SCAN line-up by up to 0.05 eV. Relaxed in the DFT code's r²SCAN, eleven alloys' lattice constants lay from 0.1% below to 0.8% above the interpolated ones, so an alloy's strains can be out by that much. Two B cations in equal amounts are in rock-salt order, whose gap may be far from a random alloy's. The layers share an AO plane at one interface and a BO₂ plane at the other, and the barriers are the mean of the two. Those planes leave no charge even where the cations' valences differ, so any electron gas is left out.", "definitions": "The barrier for electrons is the second layer's conduction edge less the first's, and that for holes is the first's valence edge less the second's. Of the four methods, the last is the result, and the only one that the check against measurements speaks of. The substrate only sets the lattice in the plane. Strain is positive under tension, against a lattice that in an alloy is interpolated linearly between calculated ones.", "barriers_from_the_first_layer_into_the_second_eV": {"r²SCAN": {"electrons": -1.18, "holes": -0.046}, "HSE06": {"electrons": -1.462, "holes": -0.094}, "dielectric-dependent hybrid": {"electrons": -1.449, "holes": -0.073}, "that hybrid with spin–orbit coupling": {"electrons": -1.45, "holes": -0.072}}, "calculated_alignment": "between straddling and staggered, as one barrier is under 0.1 eV", "layers": [{"material": "LaSc₀.₅In₀.₅O₃", "is_an_ordered_model_of_an_alloy": true, "strains_along_the_cell_vectors_in_the_plane_percent": [0.0, 0.0], "principal_strains_in_the_plane_percent": [0.0, 0.0], "strain_along_the_growth_percent": -0.08, "mean_bonds_A": {"In–O": 2.168, "Sc–O": 2.104}, "mean_B_O_B_angles_degrees": {"in the plane": 147.2, "across the plane": 144.9}, "electronic_permittivity_r2scan": 4.52, "share_of_exact_exchange": 0.221, "orbitals_of_the_edges_r2scan": {"valence": {"O 2p": 0.948, "In 4d": 0.014, "La 5p": 0.025, "La 5d": 0.007}, "conduction": {"O 2s": 0.029, "O 2p": 0.041, "In 5p": 0.042, "Sc 3d": 0.339, "La 5d": 0.276, "La 4f": 0.268}}, "gap_eV": {"r²SCAN": 4.751, "HSE06": 5.905, "dielectric-dependent hybrid": 6.361, "that hybrid with spin–orbit coupling": 6.361}, "structure_before_relaxing_A": {"symbols": ["O", "O", "O", "O", "O", "O", "O", "O", "O", "O", "O", "O", "In", "Sc", "Sc", "In", "La", "La", "La", "La"], "cell": [[5.786, 0.0, 0.0], [0.0, 5.786, 0.0], [0.0, 0.0, 8.182]], "positions": [[1.30185, 1.59115, -0.204566], [4.19485, 1.30185, 0.204566], [1.59115, 4.48415, -0.204566], [4.48415, 4.19485, 0.204566], [0.289277, 0.0, 2.0455], [2.603723, 2.893, 2.0455], [1.30185, 1.59115, 4.295566], [4.19485, 1.30185, 3.886434], [1.59115, 4.48415, 4.295566], [4.48415, 4.19485, 3.886434], [-0.289277, 0.0, 6.1365], [3.182277, 2.893, 6.1365], [0.0, 0.0, 0.0], [2.893, 2.893, 0.0], [0.0, 0.0, 4.091], [2.893, 2.893, 4.091], [2.893, 0.0, 2.0455], [0.0, 2.893, 2.0455], [2.893, 0.0, 6.1365], [0.0, 2.893, 6.1365]]}, "structure_after_relaxing_A": {"symbols": ["O", "O", "O", "O", "O", "O", "O", "O", "O", "O", "O", "O", "In", "Sc", "Sc", "In", "La", "La", "La", "La"], "cell": [[5.786, 0.0, 0.0], [0.0, 5.786, 0.0], [-0.00508, 0.0, 8.175417]], "positions": [[1.192541, 1.745081, 7.727434], [4.040841, 1.192529, 0.468672], [1.740079, 4.593471, 7.706745], [4.58838, 4.040919, 0.447983], [0.609466, 0.213451, 2.078834], [2.280994, 3.106451, 2.008875], [1.145301, 1.700471, 4.55638], [4.08808, 1.147919, 3.639725], [1.69284, 4.638081, 4.535691], [4.635619, 4.085529, 3.619037], [5.171454, -0.213451, 6.096583], [3.499926, 2.679549, 6.166542], [-0.0, -0.0, 0.0], [2.893, 2.893, 0.0], [-0.00254, -0.0, 4.087708], [2.89046, 2.893, 4.087708], [2.955692, -0.253078, 2.049441], [-0.065232, 2.639922, 2.038267], [2.825228, 0.253078, 6.125976], [0.060152, 3.146078, 6.137149]]}}, {"material": "LaInO₃", "is_an_ordered_model_of_an_alloy": false, "strains_along_the_cell_vectors_in_the_plane_percent": [-0.91, -0.91], "principal_strains_in_the_plane_percent": [-0.91, -0.91], "strain_along_the_growth_percent": 0.95, "mean_bonds_A": {"In–O": 2.162}, "mean_B_O_B_angles_degrees": {"in the plane": 144.7, "across the plane": 143.6}, "electronic_permittivity_r2scan": 4.47, "share_of_exact_exchange": 0.224, "orbitals_of_the_edges_r2scan": {"valence": {"O 2p": 0.934, "In 4d": 0.056, "La 4f": 0.008}, "conduction": {"O 2s": 0.249, "O 2p": 0.157, "In 5s": 0.338, "La 5s": 0.022, "La 6s": 0.222, "La 4f": 0.009}}, "gap_eV": {"r²SCAN": 3.525, "HSE06": 4.349, "dielectric-dependent hybrid": 4.839, "that hybrid with spin–orbit coupling": 4.839}, "structure_before_relaxing_A": {"symbols": ["O", "O", "O", "O", "O", "O", "O", "O", "O", "O", "O", "O", "In", "In", "In", "In", "La", "La", "La", "La"], "cell": [[5.786, 0.0, 0.0], [0.0, 5.786, 0.0], [0.0, 0.0, 8.302298]], "positions": [[1.30185, 1.59115, -0.207572], [4.19485, 1.30185, 0.207572], [1.59115, 4.48415, -0.207572], [4.48415, 4.19485, 0.207572], [0.289279, 0.0, 2.075574], [2.603721, 2.893, 2.075574], [1.30185, 1.59115, 4.358721], [4.19485, 1.30185, 3.943577], [1.59115, 4.48415, 4.358721], [4.48415, 4.19485, 3.943577], [-0.289279, 0.0, 6.226723], [3.182279, 2.893, 6.226723], [0.0, 0.0, 0.0], [2.893, 2.893, 0.0], [0.0, 0.0, 4.151149], [2.893, 2.893, 4.151149], [2.893, 0.0, 2.075574], [0.0, 2.893, 2.075574], [2.893, 0.0, 6.226723], [0.0, 2.893, 6.226723]]}, "structure_after_relaxing_A": {"symbols": ["O", "O", "O", "O", "O", "O", "O", "O", "O", "O", "O", "O", "In", "In", "In", "In", "La", "La", "La", "La"], "cell": [[5.786, 0.0, 0.0], [0.0, 5.786, 0.0], [0.0, 0.0, 8.335564]], "positions": [[1.154565, 1.735834, 7.831091], [4.047565, 1.157166, 0.504474], [1.738435, 4.628834, 7.831091], [4.631435, 4.050166, 0.504474], [0.643482, 0.237257, 2.083891], [2.249518, 3.130257, 2.083891], [1.154565, 1.735834, 4.672256], [4.047565, 1.157166, 3.663308], [1.738435, 4.628834, 4.672256], [4.631435, 4.050166, 3.663308], [5.142518, -0.237257, 6.251673], [3.536482, 2.655743, 6.251673], [0.0, 0.0, 0.0], [2.893, 2.893, 0.0], [-0.0, 0.0, 4.167782], [2.893, 2.893, 4.167782], [2.969637, -0.269413, 2.083891], [-0.076637, 2.623587, 2.083891], [2.816363, 0.269413, 6.251673], [0.076637, 3.162413, 6.251673]]}}], "superlattice": {"thicknesses_A": {"LaInO₃": 22.9, "LaSc₀.₅In₀.₅O₃": 26.6}, "atoms_held": [1, 3, 6, 8, 11, 14, 17, 20, 23, 26, 29, 31, 34, 36, 39, 42, 45, 48, 51, 53, 56, 59, 63, 66, 70, 73, 76, 79, 82, 85, 89, 92, 95, 98, 102, 105, 108, 111, 115, 118], "structure_before_relaxing_A": {"symbols": ["O", "O", "O", "O", "O", "O", "O", "O", "O", "O", "O", "O", "O", "O", "O", "O", "O", "O", "O", "O", "O", "O", "O", "O", "O", "O", "O", "O", "O", "O", "O", "O", "O", "In", "In", "In", "In", "In", "In", "In", "In", "In", "In", "In", "La", "La", "La", "La", "La", "La", "La", "La", "La", "La", "La", "O", "O", "O", "O", "O", "O", "O", "O", "O", "O", "O", "O", "O", "O", "O", "O", "O", "O", "O", "O", "O", "O", "O", "O", "O", "O", "O", "O", "O", "O", "O", "O", "O", "O", "O", "O", "O", "O", "O", "In", "In", "In", "Sc", "Sc", "Sc", "Sc", "Sc", "Sc", "Sc", "In", "In", "In", "La", "La", "La", "La", "La", "La", "La", "La", "La", "La", "La", "La", "La"], "cell": [[5.786, 0.0, 0.0], [0.0, 5.786, 0.0], [-0.01651, 0.0, 49.492906]], "positions": [[1.138055, 1.735834, 48.988433], [1.154565, 1.735834, 7.831091], [1.154565, 1.735834, 16.166655], [4.047565, 1.157166, 8.840038], [4.047565, 1.157166, 17.175602], [1.721925, 4.628834, 48.988433], [1.738435, 4.628834, 7.831091], [1.738435, 4.628834, 16.166655], [4.631435, 4.050166, 8.840038], [4.631435, 4.050166, 17.175602], [0.643482, 0.237257, 2.083891], [0.643482, 0.237257, 10.419455], [0.643482, 0.237257, 18.755019], [2.249518, 3.130257, 2.083891], [2.249518, 3.130257, 10.419455], [2.249518, 3.130257, 18.755019], [1.154565, 1.735834, 4.672256], [1.154565, 1.735834, 13.00782], [1.154565, 1.735834, 21.343384], [4.047565, 1.157166, 3.663308], [4.047565, 1.157166, 11.998872], [4.047565, 1.157166, 20.334436], [1.738435, 4.628834, 4.672256], [1.738435, 4.628834, 13.00782], [1.738435, 4.628834, 21.343384], [4.631435, 4.050166, 3.663308], [4.631435, 4.050166, 11.998872], [4.631435, 4.050166, 20.334436], [5.142518, 5.548743, 6.251673], [5.142518, 5.548743, 14.587237], [3.536482, 2.655743, 6.251673], [3.536482, 2.655743, 14.587237], [3.536482, 2.655743, 22.922801], [-0.0, -0.0, -0.0], [-0.0, -0.0, 8.335564], [-0.0, -0.0, 16.671128], [2.893, 2.893, 8.335564], [2.893, 2.893, 16.671128], [-0.0, -0.0, 4.167782], [-0.0, -0.0, 12.503346], [-0.0, -0.0, 20.83891], [2.893, 2.893, 4.167782], [2.893, 2.893, 12.503346], [2.893, 2.893, 20.83891], [2.969637, 5.516587, 2.083891], [2.969637, 5.516587, 10.419455], [2.969637, 5.516587, 18.755019], [5.709363, 2.623587, 2.083891], [5.709363, 2.623587, 10.419455], [5.709363, 2.623587, 18.755019], [2.816363, 0.269413, 6.251673], [2.816363, 0.269413, 14.587237], [0.076637, 3.162413, 6.251673], [0.076637, 3.162413, 14.587237], [0.076637, 3.162413, 22.922801], [1.196351, 1.745081, 24.518672], [1.191271, 1.745081, 32.694089], [1.186191, 1.745081, 40.869506], [4.039571, 1.192529, 25.435327], [4.034491, 1.192529, 33.610744], [4.029411, 1.192529, 41.786161], [4.040841, 1.192529, 0.468672], [1.743889, 4.593471, 24.497983], [1.738809, 4.593471, 32.6734], [1.733729, 4.593471, 40.848817], [4.58711, 4.040919, 25.414638], [4.58203, 4.040919, 33.590055], [4.57695, 4.040919, 41.765472], [4.58838, 4.040919, 0.447983], [0.608196, 0.213451, 27.045489], [0.603116, 0.213451, 35.220906], [0.598036, 0.213451, 43.396323], [2.279724, 3.106451, 26.97553], [2.274644, 3.106451, 35.150947], [2.269564, 3.106451, 43.326364], [1.144031, 1.700471, 29.523035], [1.138951, 1.700471, 37.698452], [1.133871, 1.700471, 45.873869], [4.08681, 1.147919, 28.60638], [4.08173, 1.147919, 36.781797], [4.07665, 1.147919, 44.957214], [1.69157, 4.638081, 29.502346], [1.68649, 4.638081, 37.677763], [1.68141, 4.638081, 45.85318], [4.634349, 4.085529, 28.585692], [4.629269, 4.085529, 36.761109], [4.624189, 4.085529, 44.936526], [5.175264, 5.572549, 22.887821], [5.170184, 5.572549, 31.063238], [5.165104, 5.572549, 39.238655], [5.160024, 5.572549, 47.414072], [3.498656, 2.679549, 31.133197], [3.493576, 2.679549, 39.308614], [3.488496, 2.679549, 47.484031], [-0.00127, -0.0, 24.966655], [-0.00635, -0.0, 33.142072], [-0.01143, -0.0, 41.317489], [2.89173, 2.893, 24.966655], [2.88665, 2.893, 33.142072], [2.88157, 2.893, 41.317489], [2.893, 2.893, 0.0], [-0.00381, -0.0, 29.054363], [-0.00889, -0.0, 37.22978], [-0.01397, -0.0, 45.405197], [2.88919, 2.893, 29.054363], [2.88411, 2.893, 37.22978], [2.87903, 2.893, 45.405197], [2.954422, 5.532922, 27.016096], [2.949342, 5.532922, 35.191513], [2.944262, 5.532922, 43.36693], [5.719498, 2.639922, 27.004922], [5.714418, 2.639922, 35.180339], [5.709338, 2.639922, 43.355756], [2.829038, 0.253078, 22.917214], [2.823958, 0.253078, 31.092631], [2.818878, 0.253078, 39.268048], [2.813798, 0.253078, 47.443465], [0.058882, 3.146078, 31.103804], [0.053802, 3.146078, 39.279221], [0.048722, 3.146078, 47.454638]]}, "structure_after_relaxing_A": {"symbols": ["O", "O", "O", "O", "O", "O", "O", "O", "O", "O", "O", "O", "O", "O", "O", "O", "O", "O", "O", "O", "O", "O", "O", "O", "O", "O", "O", "O", "O", "O", "O", "O", "O", "In", "In", "In", "In", "In", "In", "In", "In", "In", "In", "In", "La", "La", "La", "La", "La", "La", "La", "La", "La", "La", "La", "O", "O", "O", "O", "O", "O", "O", "O", "O", "O", "O", "O", "O", "O", "O", "O", "O", "O", "O", "O", "O", "O", "O", "O", "O", "O", "O", "O", "O", "O", "O", "O", "O", "O", "O", "O", "O", "O", "O", "In", "In", "In", "Sc", "Sc", "Sc", "Sc", "Sc", "Sc", "Sc", "In", "In", "In", "La", "La", "La", "La", "La", "La", "La", "La", "La", "La", "La", "La", "La"], "cell": [[5.786, 0.0, 0.0], [0.0, 5.786, 0.0], [-0.01651, 0.0, 49.492906]], "positions": [[1.179597, 1.743328, 49.065211], [1.154565, 1.735834, 7.831091], [1.154496, 1.736227, 16.166578], [4.047565, 1.157166, 8.840038], [4.047034, 1.155957, 17.175099], [1.725235, 4.587708, 49.038503], [1.738435, 4.628834, 7.831091], [1.738794, 4.628828, 16.16807], [4.631435, 4.050166, 8.840038], [4.631958, 4.049949, 17.176393], [0.635222, 0.224911, 2.088221], [0.643482, 0.237257, 10.419455], [0.644563, 0.238552, 18.752699], [2.27393, 3.115001, 2.049455], [2.249518, 3.130257, 10.419455], [2.25116, 3.128915, 18.757294], [1.15238, 1.738978, 4.659884], [1.154565, 1.735834, 13.00782], [1.155478, 1.73528, 21.349399], [4.04572, 1.156552, 3.656708], [4.047565, 1.157166, 11.998872], [4.047312, 1.15478, 20.337492], [1.738104, 4.628723, 4.662768], [1.738435, 4.628834, 13.00782], [1.7428, 4.630255, 21.336629], [4.630678, 4.049888, 3.646937], [4.631435, 4.050166, 11.998872], [4.636276, 4.043743, 20.341895], [5.14165, 5.547711, 6.249088], [5.142518, 5.548743, 14.587237], [3.535041, 2.655637, 6.245045], [3.536482, 2.655743, 14.587237], [3.511234, 2.67091, 22.942647], [0.000486, -0.005618, 0.016856], [0.0, 0.0, 8.335564], [-2.7e-05, 0.00049, 16.670048], [2.893, 2.893, 8.335564], [2.893003, 2.892591, 16.672184], [-0.005057, 0.000599, 4.166412], [0.0, 0.0, 12.503346], [0.004778, -0.001792, 20.831453], [2.892911, 2.894609, 4.151967], [2.893, 2.893, 12.503346], [2.89341, 2.890716, 20.845158], [2.96888, 5.524147, 2.070346], [2.969637, 5.516587, 10.419455], [2.970897, 5.514905, 18.756958], [5.721502, 2.62956, 2.065861], [5.709363, 2.623587, 10.419455], [5.709835, 2.624455, 18.756139], [2.813972, 0.26976, 6.245596], [2.816363, 0.269413, 14.587237], [0.076515, 3.159939, 6.246693], [0.076637, 3.162413, 14.587237], [0.064187, 3.155462, 22.927267], [1.197733, 1.747653, 24.514831], [1.191271, 1.745081, 32.694089], [1.185896, 1.744235, 40.872151], [4.042761, 1.199398, 25.441051], [4.034491, 1.192529, 33.610744], [4.02928, 1.191008, 41.792286], [4.041323, 1.190698, 0.487849], [1.744304, 4.59695, 24.504249], [1.738809, 4.593471, 32.6734], [1.733975, 4.592731, 40.85156], [4.586513, 4.04508, 25.415742], [4.58203, 4.040919, 33.590055], [4.57761, 4.039442, 41.770831], [4.585176, 4.041191, 0.47829], [0.609454, 0.217108, 27.047603], [0.603116, 0.213451, 35.220906], [0.597649, 0.211886, 43.405437], [2.28126, 3.106979, 26.972965], [2.274644, 3.106451, 35.150947], [2.270047, 3.10462, 43.334928], [1.14435, 1.702146, 29.523657], [1.138951, 1.700471, 37.698452], [1.135021, 1.696974, 45.890006], [4.087227, 1.149526, 28.607983], [4.08173, 1.147919, 36.781797], [4.076627, 1.145701, 44.969107], [1.692119, 4.639347, 29.500994], [1.68649, 4.638081, 37.677763], [1.681894, 4.635218, 45.866988], [4.634132, 4.087705, 28.585676], [4.629269, 4.085529, 36.761109], [4.623815, 4.083039, 44.94555], [5.151423, 5.560815, 22.904528], [5.170463, 5.573276, 31.063646], [5.165104, 5.572549, 39.238655], [5.159032, 5.568353, 47.428935], [3.498744, 2.680323, 31.133247], [3.493576, 2.679549, 39.308614], [3.486058, 2.678044, 47.50477], [-0.001504, 0.00425, 24.971948], [-0.00635, 0.0, 33.142072], [-0.011123, -0.000759, 41.3218], [2.894306, 2.89701, 24.962033], [2.88665, 2.893, 33.142072], [2.881435, 2.892261, 41.321825], [2.891984, 2.8878, 0.027643], [-0.003547, 0.001773, 29.055082], [-0.00889, 0.0, 37.22978], [-0.014407, -0.003576, 45.417597], [2.889292, 2.893913, 29.053347], [2.88411, 2.893, 37.22978], [2.879801, 2.890335, 45.418836], [2.954826, 5.534351, 27.017306], [2.949342, 5.532922, 35.191513], [2.944899, 5.5314, 43.375551], [5.719785, 2.643285, 27.005416], [5.714418, 2.639922, 35.180339], [5.708741, 2.638399, 43.363504], [2.817235, 0.262032, 22.921918], [2.824234, 0.253717, 31.092738], [2.818878, 0.253078, 39.268048], [2.812855, 0.249595, 47.459124], [0.058847, 3.14643, 31.104219], [0.053802, 3.146078, 39.279221], [0.051396, 3.140507, 47.472369]]}}, "run_times": ["r²SCAN relaxation of a strained layer in the DFT code, 4 runs (20 atoms): 31 to 89 s each on 16 vCPUs (AMD EPYC, Intel Xeon).", "r²SCAN bands and permittivity of a strained layer in the DFT code, 2 runs (20 atoms): 82 to 142 s each on 16 vCPUs (AMD EPYC, Intel Xeon).", "r²SCAN, HSE06, dielectric-dependent hybrid and spin–orbit levels of a strained layer in the DFT code, 2 runs (20 atoms): 217 to 336 s each on 16 vCPUs (AMD EPYC, Intel Xeon).", "r²SCAN relaxation of the superlattice (120 atoms): 253 s on 16 vCPUs (Intel Xeon)."]}